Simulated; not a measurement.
{"formula": "BaAlF5", "space_group": "P2_1", "property": "relaxed structure and formation energy", "method": {"name": "r²SCAN", "program": "dft", "known_error": "On oxides and halides in our tests, it missed measured formation enthalpies by 0.07 eV per atom and volumes by 1% on average. Its competing phases and elements may have used any of our builds. Put on one zero, their energies agreed within 0.13 meV per atom in nine of ten, but about one magnetic run in fifty ended in another state."}, "notes": ["A learned potential took the relaxation's first steps, and DFT finished it. No distortion of lower symmetry was looked for, except any that an order of spins or orbitals brings, so the crystal may be unstable against one.", "The hull is built from a list of measured and predicted phases of these elements, in the same method. Most of those were relaxed by a learned potential and then loosely by DFT, which in a few left the potential's cell as it was.", "A label such as Ba1 counts that element's sites, in the structure's order.", "The formation energy is relative to bcc Ba, fcc Al and F₂ molecules.", "A real form can lie above another if it is made at high pressure or temperature. DFT can also misrank two forms, as r²SCAN puts rutile above anatase, and hcp Co above bcc.", "The gap of a halide in r²SCAN is typically 25 to 35% too narrow, by our tests."], "values": {"formation_energy_eV_per_atom": -4.059, "energy_above_hull_meV_per_atom": 9, "cohesive_energy_eV_per_atom": 5.49, "band_gap_eV": 8.47, "gap_is_direct": true, "least_direct_gap_eV": 8.47, "density_g_per_cm3": 4.59, "volume_Å3_per_atom": 13.4, "magnetic_order": "none", "dimensions_of_bonding": 3, "is_polar": true, "nearest_neighbours_Å": {"Al–F": 1.75, "Ba–F": 2.63}, "neighbours": {"Ba1 and Ba2": "11 F at 2.63 to 3.22 Å [more F from 3.29 Å]", "Al1 and Al2": "6 F at 1.75 to 1.91 Å [AlF₆ octahedron, angles 85 to 97°]", "F1, F4, F9 and F10": "1 Al at 1.75 to 1.79 Å and 2 Ba at 2.63 to 2.93 Å", "F2": "1 Al at 1.76 Å and 2 Ba at 2.65 and 2.97 Å", "F3": "2 Al at 1.87 and 1.91 Å (141° apart) and 2 Ba at 3.02 and 3.09 Å", "F5, F6 and F7": "1 Al at 1.78 to 1.79 Å and 3 Ba at 2.74 to 3.22 Å", "F8": "2 Al at 1.86 and 1.88 Å (144° apart) and 1 Ba at 2.85 Å"}, "shortest_distances_of_other_pairs_Å": {"Al–Al": 3.55, "Ba–Al": 3.63}, "lowest_mixture_of_other_formulas": [{"formula": "Ba3Al2F12", "space_group": "Pnnm", "share_of_atoms": 0.809, "formation_energy_eV_per_atom": -4.107, "structure_is_from": "the Materials Project"}, {"formula": "AlF3", "space_group": "R-3c", "share_of_atoms": 0.191, "formation_energy_eV_per_atom": -3.87, "structure_is_from": "the Materials Project"}], "energy_above_that_mixture_meV_per_atom": 3}, "measured": ["Measured at an unlisted temperature: a = 5.258 Å, b = 9.730 Å, c = 7.370 Å and β = 90.87° (Journal of Solid State Chemistry, 1990; COD 1000131). The relaxed volume is 0.5% smaller. In the measured cell, the relaxed fractional coordinates put every atom within 0.07 Å of its measured place.", "Measured on BaAlF5 (α, orthorhombic, P212121): density 4.53 g/cm³ (powder).", "Measured: volume 13.47 Å³/atom (diffraction)."], "structure": {"cell": {"a": 5.257, "b": 9.672, "c": 7.383, "beta": 91.17}, "sites": [["Ba", "2a", 0.0147, 0, 0.387], ["Ba", "2a", 0.4856, 0.3459, 0.1401], ["Al", "2a", 0.017, 0.6308, 0.0758], ["Al", "2a", 0.4745, 0.2356, 0.6311], ["F", "2a", 0.0128, 0.7593, 0.9019], ["F", "2a", 0.0475, 0.5141, 0.2585], ["F", "2a", 0.2, 0.2453, 0.7953], ["F", "2a", 0.2306, 0.5331, 0.9424], ["F", "2a", 0.2496, 0.0497, 0.0307], ["F", "2a", 0.2475, 0.252, 0.448], ["F", "2a", 0.2735, 0.7369, 0.5279], ["F", "2a", 0.2949, 0.7296, 0.1749], ["F", "2a", 0.4407, 0.0555, 0.6376], ["F", "2a", 0.4882, 0.4171, 0.6588]], "relaxed_in": "r²SCAN", "before_relaxation": {"source": "a measured one from the Crystallography Open Database", "space_group": "P2_1", "cell": {"a": 5.258, "b": 9.73, "c": 7.37, "beta": 90.87}, "sites": [["Ba", "2a", 0.0105, 0, 0.3864], ["Ba", "2a", 0.4871, 0.3472, 0.1389], ["Al", "2a", 0.0101, 0.6266, 0.0701], ["Al", "2a", 0.4855, 0.2334, 0.632], ["F", "2a", 0.0084, 0.7619, 0.8991], ["F", "2a", 0.0387, 0.511, 0.2553], ["F", "2a", 0.2076, 0.2449, 0.7962], ["F", "2a", 0.2346, 0.5361, 0.9447], ["F", "2a", 0.2518, 0.0464, 0.0324], ["F", "2a", 0.2519, 0.2536, 0.4442], ["F", "2a", 0.2677, 0.7345, 0.5329], ["F", "2a", 0.2832, 0.7286, 0.1782], ["F", "2a", 0.4485, 0.0569, 0.635], ["F", "2a", 0.4936, 0.4165, 0.6581]]}}, "notes_on_the_results": {"notes": ["Through its 11 F, Ba1 shares a face with 1 Al, edges with 6 Ba and 3 Al, and corners with 4 Ba and 3 Al. Through its 11 F, Ba2 shares a face with 1 Al, edges with 4 Ba and 4 Al, and corners with 6 Ba and 2 Al. Through its 6 F, Al1 shares a face with 1 Ba, edges with 3 Ba, and corners with 3 Ba and 2 Al (Al–F–Al 141 to 144°). Through its 6 F, Al2 shares a face with 1 Ba, edges with 4 Ba, and corners with 2 Ba and 2 Al (Al–F–Al 141 to 144°).", "The crystal lies 9 meV per atom above another structure of this formula, a measured one (COD 1000129) in space group P2_12_12_1. That structure has a formation energy of −4.069 eV per atom and 13.4 Å³ per atom, and is listed with 28 atoms in its primitive cell. On its own mesh of k-points, that structure's gap is 8.7 eV in r²SCAN.", "The relaxed crystal is itself among the listed phases, one from the Materials Project, and the Materials Project or the COD lists a sample in its space group.", "No moments survive from a start with parallel spins.", "The band gap is direct, at Γ."]}, "run_times": {"relaxation_and_ground_state": ["The learned potential PET-MAD, first guess at the structure, which DFT may not use (28 atoms): 12 s on 4 vCPUs (AMD EPYC).", "r²SCAN single point, 2 runs (28 atoms): 13 s (24 k-points, spin-polarised) and 18 s (108 k-points) on 16 vCPUs (AMD EPYC).", "r²SCAN relaxation (28 atoms, 24 k-points, 5 steps): 11 s on 16 vCPUs (AMD EPYC).", "r²SCAN single point with band energies (28 atoms, 24 k-points, bands at 76 k-points): 25 s on 16 vCPUs (AMD EPYC).", "r²SCAN single point with band energies (28 atoms, 24 k-points, bands at 5 k-points): 23 s on 4 vCPUs (AMD EPYC).", "Together these used 20 vCPU-minutes."]}}